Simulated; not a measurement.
{"formula": "FeRh2", "space_group": "I4_1/amd", "property": "altermagnetism and spin splitting", "method": {"name": "r²SCAN", "program": "The DFT code and BoltzTraP2 26.3.1", "known_error": "Its classing of a given order agreed with a second analysis for all 137 antiferromagnets in our tests, and r²SCAN overstated the largest splitting by 40% in the one metal that we set against photoemission (Yang et al., arXiv:2405.12575)."}, "notes": ["The remaining notes are on the crystal's structure and ground state.", "r²SCAN puts the magnetic metals Cr, Fe and Co too low in energy beside many of their compounds, so one that has been made can seem unstable, most of all where that element is among its competing phases.", "r²SCAN can give a metal moments that are too large, or that the real one lacks, and can choose the wrong order."], "structure": {"origin_choice": 2, "cell": {"a": 3.735, "c": 23.037}, "sites": [["Fe", "8e", 0, 0.25, 0.2936], ["Rh", "8e", 0, 0.25, 0.1254], ["Rh", "8e", 0, 0.25, 0.7917]], "relaxed_in": "r²SCAN", "starting_structure": "a calculated one from the Alexandria database"}, "values": {"is_altermagnet": true, "largest_spin_moment_within_a_sphere_μB": 3.31, "wave_type": "d", "mean_splitting_in_the_top_1_eV_of_filled_states_eV": 0.06, "mean_splitting_in_the_bottom_1_eV_of_empty_states_eV": 0.1, "largest_splitting_in_those_filled_states_eV": 0.391, "largest_spin_polarisation_of_a_current_percent": 7, "is_clearly_below_other_sorts_of_order": true, "best_other_order_less_best_altermagnet_meV_per_magnetic_atom": 18}, "ground_state": {"method": "r²SCAN", "program": "dft", "energy_above_hull_meV_per_atom": 62, "magnetic_order": "antiferromagnetic"}, "notes_on_the_results": {"notes": ["In the calculated order, spins are parallel out to 2.74 Å, and opposed in 1/5 of the Fe–Fe pairs at 3.74 Å and in none at 4.63 Å. The real crystal's pattern can be another.", "It is an altermagnet, of d-wave type. No translation or inversion takes one spin's atoms to the other's, but a fourfold screw rotation does. So the two spins' bands are split, with a sign that changes across two surfaces through Γ. Of the orders that were searched, the best that isn't an altermagnet lies 36 meV per Fe higher. An order that alternates from cell to cell is no altermagnet. For each of the 3 distinct ways to double the cell, the one that is most like this order was also run, with no atom moved from this order's own relaxed structure. The lowest of those, which alternates across the (001) planes, lies 18 meV per Fe higher. The energy that is given for the best other order counts the lowest of the doubled cells too.", "The splittings leave out spin–orbit coupling, and are between each band and the same band of the other spin at its k-point. A mean splitting is over a mesh of 1,009 k-points that is skewed to keep off the planes where symmetry allows no splitting. The largest splitting found in the top 1 eV of the filled states is 0.39 eV, between −0.10 and +0.30 eV from the Fermi level, at a point near k = (0.43, 0, 1). Bands are paired in order of energy, which understates a splitting where they cross. By BoltzTraP2, at 300 K and with one relaxation time for both spins, a current is polarised by up to 7%, one way along [0 1 0] and the other way along [1 0 0]. Here k is in the reciprocal axes of the conventional cell."]}, "run_times": {"this_property": ["r²SCAN single point with band energies (12 atoms, 675 k-points, bands at 504 k-points, spin-polarised): 1.8 min on 16 vCPUs (Intel Xeon).", "BoltzTraP2, band interpolation and Boltzmann transport for one spin (12 atoms, 16 bands, 242 irreducible k-points): 4 s on 16 vCPUs (AMD EPYC).", "r²SCAN single point, 4 runs (spin-polarised): from 25 s (12 atoms, 392 k-points) to 66 s (24 atoms, 196 k-points) on 16 vCPUs (Intel Xeon), summing to 3.2 min.", "Together these used 81 vCPU-minutes."]}}